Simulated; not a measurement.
{"formula": "Cu3TaSe2S2", "space_group": "Cmm2", "property": "infrared spectrum", "method": {"name": "r²SCAN, from the harmonic vibrations at Γ and the Born charges", "program": "dft", "known_error": "In our tests of r²SCAN on 200 measured infrared and Raman lines of 41 crystals, half of the frequencies were within 1.6% and nine in ten within 7%, soft ones worst, but no intensity was compared with a measurement."}, "notes": ["By symmetry, the optical modes are 3A2, seen in Raman spectra alone; and 6A1 + 6B1 + 6B2, seen in both Raman and infrared spectra.", "Only a few kinds of bond are examined in naming a mode's motion, so it may also stretch others.", "The lines are at their harmonic, transverse frequencies. Stability away from Γ wasn't calculated. Intensities are areas, averaged over directions and for a mole of the formula as it's written. A relative one has the largest as 100, and is null where symmetry forbids the line. Brackets give the direction of the field that is absorbed. Only the main shares of the kinetic energy are given.", "The values leave out spin–orbit coupling.", "The remaining notes are on the crystal's structure and ground state.", "r²SCAN puts Cu's and Ag's filled d levels too high, so such a compound's gap is typically 0.6 to 1.1 eV too narrow, and can close."], "values": {"infrared_active_lines": 18, "strongest_line_cm-1": 405, "its_intensity_km_per_mol": 144, "total_intensity_km_per_mol": 323, "highest_polar_longitudinal_frequency_cm-1": 415, "lines": [{"frequency_cm-1": 79, "symmetry": "B1 (∥ a)", "relative_intensity": 0, "raman_active": true, "kinetic_energy": "Cu 68%, Se 28%"}, {"frequency_cm-1": 81, "symmetry": "A2", "relative_intensity": null, "raman_active": true, "kinetic_energy": "Cu 74%, Se 20%"}, {"frequency_cm-1": 83, "symmetry": "B2 (∥ b)", "relative_intensity": 0, "raman_active": true, "kinetic_energy": "Cu 83%"}, {"frequency_cm-1": 118, "symmetry": "B1 (∥ a)", "relative_intensity": 0, "raman_active": true, "kinetic_energy": "Cu 64%, Ta 27%"}, {"frequency_cm-1": 120, "symmetry": "B2 (∥ b)", "relative_intensity": 0, "raman_active": true, "kinetic_energy": "Cu 52%, Ta 39%"}, {"frequency_cm-1": 120, "symmetry": "A1 (∥ c)", "relative_intensity": 0, "raman_active": true, "kinetic_energy": "Cu 60%, Ta 32%"}, {"frequency_cm-1": 153, "symmetry": "B1 (∥ a)", "relative_intensity": 0, "raman_active": true, "kinetic_energy": "Cu 60%, Se 30%"}, {"frequency_cm-1": 153, "symmetry": "A1 (∥ c)", "relative_intensity": 0, "raman_active": true, "kinetic_energy": "Se 48%, Cu 41%"}, {"frequency_cm-1": 157, "symmetry": "B2 (∥ b)", "relative_intensity": 1, "raman_active": true, "kinetic_energy": "Se 48%, Cu 39%"}, {"frequency_cm-1": 159, "symmetry": "A2", "relative_intensity": null, "raman_active": true, "kinetic_energy": "Se 78%, Cu 22%"}, {"frequency_cm-1": 167, "symmetry": "B1 (∥ a)", "relative_intensity": 0, "raman_active": true, "kinetic_energy": "Se 50%, Cu 46%"}, {"frequency_cm-1": 172, "symmetry": "B2 (∥ b)", "relative_intensity": 2, "raman_active": true, "kinetic_energy": "Cu 76%"}, {"frequency_cm-1": 179, "symmetry": "A1 (∥ c)", "relative_intensity": 2, "raman_active": true, "kinetic_energy": "Cu 54%, Se 45%"}, {"frequency_cm-1": 241, "symmetry": "B2 (∥ b)", "relative_intensity": 2, "raman_active": true, "kinetic_energy": "S 84%, Cu 16%", "motion": "stretches Cu–S"}, {"frequency_cm-1": 254, "symmetry": "B1 (∥ a)", "relative_intensity": 0, "raman_active": true, "kinetic_energy": "S 72%, Cu 22%", "motion": "stretches Cu–S"}, {"frequency_cm-1": 260, "symmetry": "A1 (∥ c)", "relative_intensity": 0, "raman_active": true, "kinetic_energy": "S 71%, Se 19%", "motion": "stretches Cu–S"}, {"frequency_cm-1": 261, "symmetry": "A2", "relative_intensity": null, "raman_active": true, "kinetic_energy": "S 94%", "motion": "stretches Cu–S"}, {"frequency_cm-1": 273, "symmetry": "A1 (∥ c)", "relative_intensity": 19, "raman_active": true, "kinetic_energy": "Se 56%, S 22%, Ta 18%"}, {"frequency_cm-1": 288, "symmetry": "B1 (∥ a)", "relative_intensity": 42, "raman_active": true, "kinetic_energy": "Se 53%, Ta 36%"}, {"frequency_cm-1": 405, "symmetry": "B2 (∥ b)", "relative_intensity": 100, "raman_active": true, "kinetic_energy": "S 81%, Ta 17%", "motion": "stretches Ta–S"}, {"frequency_cm-1": 411, "symmetry": "A1 (∥ c)", "relative_intensity": 55, "raman_active": true, "kinetic_energy": "S 90%", "motion": "stretches Ta–S"}]}, "structure": {"cell": {"a": 7.772, "b": 8.015, "c": 5.574}, "sites": [["Cu", "2a", 0, 0, 0], ["Cu", "4c", 0.25, 0.25, 0.4826], ["Ta", "2a", 0, 0, 0.4961], ["Se", "4d", 0.258, 0, 0.7446], ["S", "4e", 0, 0.2335, 0.2534]], "relaxed_in": "r²SCAN", "starting_structure": "a calculated one from the Materials Project"}, "ground_state": {"method": "r²SCAN", "program": "dft", "energy_above_hull_meV_per_atom": 0, "magnetic_order": "none"}, "notes_on_the_results": {"notes": ["The Born charges, as means over directions and each element's atoms, are 0.29 for Cu, 1.99 for Ta, −0.68 for Se and −0.75 for S. A line's dipole needn't follow from the mean Born charges, since their principal values run from −1.46 to −0.25 for Se and from −1.71 to −0.23 for S."]}, "run_times": {"this_property": ["r²SCAN DFPT Γ-point phonons, permittivity and Born charges with their ground state (8 atoms, 96 k-points, further k-points of its own for the field's response): 36 s on 16 vCPUs (AMD EPYC)."]}}